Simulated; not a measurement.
{"formula": "Ho2Cu(SO4)2(TeO3)2", "space_group": "P-1", "property": "lattice thermal conductivity", "of": {"temperature_K": 300}, "method": {"name": "the phonons' Boltzmann equation with three-phonon, four-phonon and isotope scattering but none by spins, and wave-like tunnelling between branches, on forces from r²SCAN", "program": "Our DFT code, phono3py 4.13 and FourPhonon 1.3, with our own scripts for the force constants", "known_error": "In our test of r²SCAN near 300 K on 44 crystals that are bonded in three dimensions, it lay typically 13% above single crystals' measured values and 50% above polycrystals', and one in ten was off by a factor of 2. None of those was a metal or a magnet, or held hydrogen."}, "notes": ["The conductivity is a mean over directions, for the perfect lattice as it is at 0 K, whether or not that survives to this temperature.", "The force constants were fitted to the forces in 70 randomly displaced supercells, with Born charges found by perturbation theory in our DFT code with PBEsol+U, on the crystal as relaxed in that, with a U of 7 eV on Cu.", "The forces are those of the antiferromagnetic state that was calculated, at 0 K. Heat that the spins carry is left out, and so is their scattering of phonons. That scattering would lower the lattice's part, above all where the spins are disordered. In our test at 300 K, MnF₂, MnO and MnTe, and NiO and Fe₂O₃ with a U, came out at 0.7 to 1.4 times their measured conductivities, but Cr₂O₃ at 3.4 times.", "The strongest bonds set the cubic forces' share, which says little of a loosely held atom.", "The carriers' medians are weighted by the heat that each mode carries, and that of the free path needn't be the product of the other two. These medians follow whichever modes still carry the heat, so more scattering can raise them.", "Branches are counted from the lowest at each wavevector.", "The phonons' mesh has 315 wavevectors, and a listed mode's share of the heat is that of all its equivalent wavevectors together. The modes nearest Γ also stand for the longer waves that the mesh misses, so their shares, and those of the lowest frequencies, depend on the mesh.", "Tunnelling between branches is in the conductivity, and is left out of the shares of the heat and of the medians.", "The 4f levels of Ho, which scatter phonons and hold heat in a real crystal, are left out.", "An element's sites are numbered in the order in which the structure lists them.", "The heat capacity and the diffusivity too are the vibrations' alone.", "Wavevectors q are in the reciprocal axes of the conventional cell.", "Our tests of these vibrations against measurement had no crystal with a partly filled 4f shell in the core.", "The values leave out spin–orbit coupling.", "The remaining notes are on the crystal's structure and ground state.", "Ho is calculated as trivalent, with its 4f electrons held in the core, so their moment and levels are left out. Its PAW file is pslibrary's, regenerated with an added f projector that was set by agreement with VASP.", "The ground state's values with spin–orbit coupling are our DFT code's without it, plus the changes that VASP finds in r²SCAN, since our DFT code can't add it with our PAW files that hold 4f electrons in the core.", "r²SCAN can choose the wrong magnetic order, or give one to a crystal that really has none."], "caution": "The crystal's structure or ground state is in some doubt; see the notes after the results.", "values": {"conductivity_W_per_m_K": 2.2, "conductivity_by_axis_W_per_m_K": {"a": 2.7, "b": 1.8, "c": 1.9}, "principal_conductivities_W_per_m_K": [1.6, 2.3, 2.8], "isotopically_pure_conductivity_W_per_m_K": 2.3, "conductivity_in_100_nm_grains_W_per_m_K": 1.8, "conductivity_by_axis_within_one_100_nm_grain_W_per_m_K": {"a": 2.2, "b": 1.4, "c": 1.5}, "frequency_below_which_heat_is_carried_in_100_nm_grains_cm-1": {"50%": 53, "90%": 264}, "percent_of_heat_by_the_lowest_three_branches_in_100_nm_grains": 68, "lattice_thermal_diffusivity_mm2_per_s": 1.0, "isochoric_heat_capacity_MJ_per_m3_K": 2.23, "heat_carriers": {"median_free_path_nm": 21, "median_speed_km_per_s": 2.3, "median_lifetime_ps": 7.7, "percent_of_heat_capacity_that_carries_half_the_heat": 0.81}, "frequency_below_which_heat_is_carried_cm-1": {"50%": 46, "90%": 198}, "percent_of_heat_by_frequency_cm-1": {"0 to 50": 57, "50 to 100": 23, "100 to 150": 6, "150 to 200": 3, "200 to 250": 2, "250 to 300": 1, "300 to 350": 1, "350 to 400": 1, "400 to 450": 1, "over 450": 4}, "percent_of_heat_by_branch": {"1": 27, "2": 28, "3": 20, "4": 2, "5": 2, "6": 1, "7 to 63": 19}, "modes_that_carry_the_most_heat": [{"branch": 3, "at": "q = (1/9, 0, 0)", "equivalent_wavevectors": 2, "frequency_cm-1": 34, "speed_km_per_s": 4.3, "lifetime_ps": 22, "percent_of_heat": 3.5}, {"branch": 3, "at": "q = (0, 1/7, 1/5)", "equivalent_wavevectors": 2, "frequency_cm-1": 38, "speed_km_per_s": 4.1, "lifetime_ps": 14, "percent_of_heat": 2.2}, {"branch": 2, "at": "q = (1/9, 0, 0)", "equivalent_wavevectors": 2, "frequency_cm-1": 22, "speed_km_per_s": 3.0, "lifetime_ps": 28, "percent_of_heat": 2.2}, {"branch": 3, "at": "q = (0, 0, 1/5)", "equivalent_wavevectors": 2, "frequency_cm-1": 38, "speed_km_per_s": 3.7, "lifetime_ps": 17, "percent_of_heat": 2.1}, {"branch": 3, "at": "q = (0, 1/7, 0)", "equivalent_wavevectors": 2, "frequency_cm-1": 31, "speed_km_per_s": 4.4, "lifetime_ps": 14, "percent_of_heat": 2.0}, {"branch": 2, "at": "q = (1/9, 0, 1/5)", "equivalent_wavevectors": 2, "frequency_cm-1": 26, "speed_km_per_s": 2.8, "lifetime_ps": 27, "percent_of_heat": 1.9}, {"branch": 2, "at": "q = (0, 1/7, 0)", "equivalent_wavevectors": 2, "frequency_cm-1": 18, "speed_km_per_s": 2.6, "lifetime_ps": 36, "percent_of_heat": 1.9}, {"branch": 1, "at": "q = (1/9, 1/7, 1/5)", "equivalent_wavevectors": 2, "frequency_cm-1": 24, "speed_km_per_s": 2.7, "lifetime_ps": 25, "percent_of_heat": 1.7}], "heat_capacity_weighted_anharmonic_linewidth_percent_of_frequency": 2.4, "cubic_forces_at_classical_thermal_displacements_percent_of_harmonic": 14, "four_phonon_percent_of_heat_carrying_phonons_scattering": 14, "tunnelling_percent_of_conductivity": 12}, "structure": {"cell": {"a": 5.149, "b": 7.81, "c": 8.092, "alpha": 62.42, "beta": 74.06, "gamma": 85.23}, "sites": [["Ho", "2i", 0.0658, 0.2504, 0.5209], ["Cu", "1a", 0, 0, 0], ["Te", "2i", 0.4929, 0.7266, 0.1539], ["S", "2i", 0.2576, 0.7463, 0.7497], ["O", "2i", 0.1484, 0.584, 0.7374], ["O", "2i", 0.1423, 0.7427, 0.9374], ["O", "2i", 0.1761, 0.9219, 0.5929], ["O", "2i", 0.2521, 0.5586, 0.3896], ["O", "2i", 0.252, 0.9275, 0.158], ["O", "2i", 0.2708, 0.187, 0.7547], ["O", "2i", 0.4457, 0.26, 0.288]], "relaxed_in": "r²SCAN", "starting_structure": "a measured one from the Crystallography Open Database"}, "ground_state": {"method": "r²SCAN", "program": "our DFT code", "energy_above_hull_meV_per_atom": 0, "magnetic_order_without_4f_moments": "antiferromagnetic"}, "notes_on_the_results": {"notes": ["The direction of the lowest principal value lies 27° from b.", "The conductivity would be 17% higher without four-phonon scattering, and unchanged in the relaxation-time approximation.", "Our own correction for the longest sound waves, which phono3py's mesh samples poorly, gives 14% of the conductivity.", "The grains' walls are taken to scatter every phonon. The conductivity in grains includes 0.28 W/(m K) of tunnelling, which was calculated again with the walls' scattering added to the modes' widths. The values by axis within one grain include tunnelling.", "Tunnelling isn't calculated again for the mean values without four-phonon scattering and with one isotope of each element, but is held at 0.28 W/(m K).", "By the fitted force constants, the lowest optical mode at Γ is 78 cm⁻¹, with 43% of its kinetic energy on O (19% on O1 and 12% on O7), 39% on Ho and 13% on Te; and the lowest mode of the waves that double the cell, at q = (0, 1/2, 1/2), is 38 cm⁻¹, with 45% of its kinetic energy on Te, 25% on Ho and 19% on O. Under 40 cm⁻¹ the fit can be off by tens of cm⁻¹, and can hide a weak instability. A mode can be low because its atoms are heavy, so these shares needn't show which atom is held most loosely.", "A separate calculation of its harmonic spectrum, by frozen waves, found no imaginary mode at its own wavevectors.", "The remaining notes are on the crystal's structure and ground state.", "Without a U, the gap in r²SCAN of a compound with moments on an open d shell can be several times too narrow."]}, "run_times": {"this_property": ["Drawing of randomly displaced supercells: 6 s on 4 vCPUs (Intel Xeon).", "Our DFT code, r²SCAN single point, 74 runs (spin-polarised): from 40 s (126 atoms, 4 k-points) to 4.9 min (210 atoms, 9 k-points) on 16 vCPUs (AMD EPYC), summing to 2.2 h.", "Our DFT code, PBEsol+U single point, 3 runs (42 atoms, spin-polarised): from 24 s (18 k-points) to 1.7 min (80 k-points) on 16 vCPUs, summing to 2.5 min.", "Our DFT code, PBEsol+U search for the lowest filling of the orbitals (42 atoms, 8 k-points, spin-polarised, light settings): 29 s on 4 vCPUs (AMD EPYC).", "Our DFT code, PBEsol+U relaxation (42 atoms, 18 k-points, spin-polarised, 10 steps): 2.7 min on 16 vCPUs (AMD EPYC).", "Our DFT code, PBEsol+U single point with band energies, 2 runs (42 atoms, 80 k-points, spin-polarised): 2.6 min (bands at 45 k-points) and 3.2 min (bands at 87 k-points) on 16 vCPUs (Intel Xeon).", "Our DFT code, PBEsol+U DFPT permittivity and Born charges with their ground state (42 atoms, 32 k-points, 32-point k-mesh for the field's response in a reduced basis, spin-polarised): 9.0 min on 32 vCPUs (AMD EPYC).", "phono3py and FourPhonon, phonon Boltzmann transport with three-phonon scattering and randomly sampled four-phonon processes, after a fit of force constants to given forces (21 atoms, 315 three-phonon q-points): 21 min on 16 vCPUs (AMD EPYC).", "Together these used 48 vCPU-hours."]}}